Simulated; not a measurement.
{"formula": "InGa2Sn", "space_group": "Cmcm", "property": "optical response and colour of a metal", "method": {"name": "r²SCAN", "program": "dft", "known_error": "In our tests on 21 metals, its reflectance near 633 nm missed the measured one by 4 percentage points in the median, but by 19 to 28 in copper, TiN and AuAl₂, and in an earlier test by 38 in VN."}, "notes": ["The spectrum is that of independent particles, without local fields or spin–orbit coupling. The free electrons' damping isn't calculated, but taken as 0.1 eV. The transitions between bands are smeared by 0.1 eV, and their lifetimes, which would smooth peaks and dips, are left out.", "A reflectance is a flat surface's at normal incidence, and the colour is that of its mirror reflection in daylight. They and ε are means over polarisations. The film is free-standing and has that mean ε, and the sunlight is AM1.5G. The sphere is far smaller than the wavelength, and a value for a range is a mean over photon energy.", "The lowest plasmon is taken as the first energy at which ε₁ rises through zero with an ε₂ under 2, or under 5 if that zero is sharp. The strongest peak of energy loss can lie far higher. Over 8 eV ε₁ often grazes zero, so the plasmon can be many eV wide, and another zero could have counted. Its energy hasn't been tested against measurement.", "The remaining notes are on the crystal's structure and ground state.", "r²SCAN puts grey tin, the reference for Sn, about 0.1 eV per atom too far below white tin, the metal (against the real difference in Mehl et al., arXiv:2010.07168). So a metal's formation energy can be about 0.1 eV too high for each Sn atom, as our fit to measured intermetallics also finds, with a wide scatter. That changes its energy above the hull only where elemental Sn is a competing phase."], "caution": "The crystal's structure or ground state is in some doubt; see the notes after the results.", "structure": {"cell": {"a": 4.29, "b": 11.792, "c": 7.272}, "sites": [["In", "4c", 0, 0.0575, 0.25], ["Ga", "8f", 0, 0.3907, 0.046], ["Sn", "4c", 0, 0.7762, 0.25]], "relaxed_in": "r²SCAN", "starting_structure": "a calculated one from the Alexandria database"}, "values": {"unscreened_plasma_energy_of_free_electrons_eV": 7.36, "least_unscreened_plasma_energy_over_polarisations_eV": 6.71, "polarisation_of_plasmon_and_onset": "along c", "lowest_plasmon_eV": 12.8, "interband_onset_eV": null, "reflectance_percent": {"450 nm": 86, "550 nm": 86, "633 nm": 85, "650 nm": 85}, "permittivity_at_633_nm": {"ε1": -43, "ε2": 30}, "interband_ε2": {"0.5 eV": 138, "0.75 eV": 146, "1 eV": 103, "1.25 eV": 72, "1.5 eV": 57, "2 eV": 28, "3 eV": 7.9, "5 eV": 1.8}, "plasmonic_quality_−ε1/ε2_at_633_nm": 1.4, "colour_CIELAB": {"L*": 94, "a*": 0, "b*": 0, "C*": 1}, "sunlight_absorbed_by_an_opaque_piece_percent": 15, "daylight_through_a_10_nm_film_percent": 9, "width_of_hyperbolic_range_eV": 0.0, "absorption_of_a_small_sphere_in_water_um2_per_um3": {"400 to 700 nm": 4.2, "700 to 1350 nm": 1.3}, "mean_interband_ε2_from_800_to_2500_nm": 103}, "ground_state": {"method": "r²SCAN", "program": "dft", "energy_above_hull_meV_per_atom": 113, "magnetic_order": "none"}, "notes_on_the_results": {"notes": ["The free electrons' plasma energy is 7.36 eV (6.7 along a, 7.2 along b and 8.2 along c). The plasmon is given for light polarised along c, where the crystal conducts best. With the transitions between bands, the lowest plasmon lies at 12.80 eV, where that polarisation's ε₁ rises through zero and ε₂, with the free electrons' part, is 0.12.", "For light polarised along c, the ε₂ of the transitions between bands is already over 1 at 0.3 eV, the lowest energy that is looked at, so no onset is given. A clear window, in which it stays under 1 just above the plasmon, is looked for only where the plasmon lies under 5 eV.", "At 633 nm, depending on the polarisation, it reflects 83% along a, 86% along b and 87% along c, a contrast of 4 points.", "The absorption of a small sphere of it in water has no strong, clear peak between 0.5 and 5 eV, but rises to 58 μm² per μm³ by 5 eV. The sphere's plasmon needs ε₁ near −3.5 and a small ε₂.", "The remaining notes are on the crystal's structure and ground state.", "Started from a learned potential's guess instead, DFT relaxes the crystal into another form, with space group Cmcm and 23.07 Å³ per atom, which is 7 meV per atom lower, and which the energy above the hull doesn't count."]}, "run_times": {"this_property": ["r²SCAN single point with independent-particle optics (8 atoms, 320 k-points, 80-point k-mesh for the optics, 108 bands, k·p interpolation between the k-points): 1.9 min on 4 vCPUs (Intel Xeon)."]}}